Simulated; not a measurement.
{"formula": "SrRhAl4", "space_group": "Pmma", "property": "optical response and colour of a metal", "method": {"name": "r²SCAN", "program": "dft", "known_error": "In our tests on 21 metals, its reflectance near 633 nm missed the measured one by 4 percentage points in the median, but by 19 to 28 in copper, TiN and AuAl₂, and in an earlier test by 38 in VN."}, "notes": ["The spectrum is that of independent particles, without local fields or spin–orbit coupling. The free electrons' damping isn't calculated, but taken as 0.1 eV. The transitions between bands are smeared by 0.1 eV, and their lifetimes, which would smooth peaks and dips, are left out.", "A reflectance is a flat surface's at normal incidence, and the colour is that of its mirror reflection in daylight. They and ε are means over polarisations. The film is free-standing and has that mean ε, and the sunlight is AM1.5G. The sphere is far smaller than the wavelength, and a value for a range is a mean over photon energy.", "The lowest plasmon is taken as the first energy at which ε₁ rises through zero with an ε₂ under 2, or under 5 if that zero is sharp. The strongest peak of energy loss can lie far higher. Over 8 eV ε₁ often grazes zero, so the plasmon can be many eV wide, and another zero could have counted. Its energy hasn't been tested against measurement."], "values": {"unscreened_plasma_energy_of_free_electrons_eV": 3.99, "least_unscreened_plasma_energy_over_polarisations_eV": 3.26, "polarisation_of_plasmon_and_onset": "along b", "lowest_plasmon_eV": 14.2, "interband_onset_eV": null, "reflectance_percent": {"450 nm": 56, "550 nm": 54, "633 nm": 56, "650 nm": 56}, "permittivity_at_633_nm": {"ε1": 5.0, "ε2": 27}, "interband_ε2": {"0.5 eV": 21, "0.75 eV": 12, "1 eV": 10, "1.25 eV": 13, "1.5 eV": 21, "2 eV": 26, "3 eV": 16, "5 eV": 7.3}, "colour_CIELAB": {"L*": 79, "a*": 1, "b*": -1, "C*": 2}, "sunlight_absorbed_by_an_opaque_piece_percent": 46, "daylight_through_a_10_nm_film_percent": 19, "width_of_hyperbolic_range_eV": 0.0, "absorption_of_a_small_sphere_in_water_um2_per_um3": {"400 to 700 nm": 12, "700 to 1350 nm": 5.3}, "mean_interband_ε2_from_800_to_2500_nm": 14}, "structure": {"cell": {"a": 7.926, "b": 4.102, "c": 7.301}, "sites": [["Sr", "2e", 0.25, 0, 0.3946], ["Rh", "2e", 0.25, 0, 0.8238], ["Al", "2a", 0, 0, 0], ["Al", "2f", 0.25, 0.5, 0.0512], ["Al", "4j", 0.0676, 0.5, 0.7237]], "relaxed_in": "r²SCAN", "starting_structure": "a calculated one, made by putting other elements into a structure from the Materials Project or the Crystallography Open Database and relaxing it with the learned potential PET-OMat"}, "ground_state": {"method": "r²SCAN", "program": "dft", "energy_above_hull_meV_per_atom": 3, "magnetic_order": "none"}, "notes_on_the_results": {"notes": ["The free electrons' plasma energy is 3.99 eV (4.0 along a, 4.6 along b and 3.3 along c). The plasmon is given for light polarised along b, where the crystal conducts best. That polarisation's ε₁ first rises through zero at 1.07 eV, but with an ε₂ of 6.8 that is too damped to count as a plasmon. The lowest zero that is sharp, or has little loss, is the plasmon at 14.20 eV.", "Up to 8 eV, the mean ε₂ of the transitions between bands has a local peak of 28 at 1.9 eV. For light polarised along b, the ε₂ of the transitions between bands is already over 1 at 0.3 eV, the lowest energy that is looked at, so no onset is given. A clear window, in which it stays under 1 just above the plasmon, is looked for only where the plasmon lies under 5 eV.", "At 633 nm, depending on the polarisation, it reflects 58% along a, 51% along b and 58% along c, a contrast of 7 points.", "Between 0.5 and 5 eV, a small sphere of it in water absorbs with its most prominent peak at 1.02 eV, where its cross-section for each volume is 8.6 μm² per μm³ and ε is −3.0 + 6.9i for the polarisation that absorbs most. By 5 eV that cross-section has risen further, to 71. The sphere's plasmon needs ε₁ near −3.5 and a small ε₂.", "From 2.05 eV to 2.55 eV, ε₁ is negative for one polarisation and positive for another, and that is the widest of several such stretches. But to count as hyperbolic it has to be larger in size than ε₂ in both, and no such range is 0.05 eV wide. Within that stretch it comes nearest at 2.39 eV, where ε is 1.9 + 23i along a, 4.2 + 24i along b and −3.6 + 22i along c."]}, "run_times": {"this_property": ["r²SCAN single point with independent-particle optics (12 atoms, 270 k-points, 89 empty bands): 30 min on 4 vCPUs (AMD EPYC)."]}}